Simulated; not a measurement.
{"formula": "Pt2S3", "space_group": "R-3m", "property": "Seebeck coefficient against doping and temperature", "of": {"carriers": "electrons"}, "method": {"name": "Boltzmann equation at a constant relaxation time, on HSE06's bands with spin–orbit coupling, as our own script fitted them to its levels and r²SCAN's", "program": "The DFT code and BoltzTraP2 26.3.1", "known_error": "In our tests on five undoped semimetals at 300 K, it had the wrong sign in two, and missed the measured coefficients by 8 to 79 μV/K, while it gave another, Fe₂VAl, a false gap of about 1 eV. In later tests with the DFT code on ScAs and WSi₂, whose bands overlap by over 1 eV, it had the right signs, and missed their small coefficients by up to 7 μV/K. Our only test on a doped crystal whose bands overlap by over 0.1 eV in r²SCAN was Cu₃SbSe₄, which is really a semiconductor, and there it missed measured coefficients by up to 370 μV/K. Our checks add no k-points between the lines that a note describes, so a value can occasionally be off by several times what they show, above all where many bands cross near an edge, as in a supercell."}, "notes": ["Each mass is that of one parabolic band with as many electrons and the same conductivity or Seebeck coefficient. Those are of the electrons alone, and count the undoped crystal's own among them. The Seebeck mass is null where no such band was found.", "While one sign of carrier conducts, the coefficient depends on how the relaxation time changes with energy, and not on its length. The second set of values has scattering in proportion to the density of states, which in doped crystals missed measurements by more, nearly always falling short, and sometimes had the wrong sign. Among undoped semimetals it had the measured sign in CoSi, NbP, NbAs, TaAs and ScAs, but on r²SCAN's bands not in Fe₂VAl.", "Doping only moves the Fermi level in the static crystal's bands, which is crude at 10²¹ per cm³. Phonon drag and polarons are left out, and whether the crystal can be so doped or so heated isn't calculated."], "caution": "Some of these results are doubtful; see the notes after them.", "values": {"net_doping_per_cm3": [1e+18, 1e+19, 1e+20, 1e+21], "seebeck_coefficient_microvolt_per_K": {"300 K": [5, 5, 5, 6], "600 K": [10, 10, 10, 12], "900 K": [15, 15, 15, 18]}, "seebeck_coefficient_with_scattering_by_density_of_states_microvolt_per_K": {"300 K": [2, 2, 2, 5], "600 K": [4, 4, 4, 10], "900 K": [5, 5, 6, 14]}, "seebeck_coefficient_by_axis_microvolt_per_K": {"a": {"300 K": [5, 5, 5, 6], "600 K": [10, 10, 10, 13], "900 K": [15, 15, 15, 19]}, "c": {"300 K": [null, null, null, null], "600 K": [null, null, null, null], "900 K": [null, null, null, null]}}, "conductivity_over_relaxation_time_1e18_per_ohm_m_s": {"300 K": [200, 200, 190, 180], "600 K": [200, 200, 190, 180], "900 K": [190, 190, 190, 180]}, "conductivity_over_relaxation_time_by_axis_1e18_per_ohm_m_s": {"a": {"300 K": [290, 290, 290, 270], "600 K": [290, 290, 290, 260], "900 K": [290, 290, 290, 260]}, "c": {"300 K": [null, null, null, null], "600 K": [null, null, null, null], "900 K": [null, null, null, null]}}, "undoped_seebeck_coefficient_microvolt_per_K": {"300 K": 5, "600 K": 10, "900 K": 15}, "undoped_seebeck_coefficient_with_scattering_by_density_of_states_microvolt_per_K": {"300 K": 2, "600 K": 4, "900 K": 5}, "undoped_seebeck_coefficient_by_axis_microvolt_per_K": {"a": {"300 K": 5, "600 K": 10, "900 K": 15}, "c": {"300 K": null, "600 K": null, "900 K": null}}, "undoped_conductivity_over_relaxation_time_1e18_per_ohm_m_s": {"300 K": 200, "600 K": 200, "900 K": 190}, "undoped_conductivity_over_relaxation_time_by_axis_1e18_per_ohm_m_s": {"a": {"300 K": 290, "600 K": 290, "900 K": 290}, "c": {"300 K": null, "600 K": null, "900 K": null}}, "undoped_carriers_of_each_sign_per_cm3": {"300 K": 4.8e+21, "600 K": 4.8e+21, "900 K": 4.8e+21}, "fermi_level_above_the_conduction_band_bottom_eV": {"300 K": [0.87, 0.87, 0.88, 0.99], "600 K": [0.87, 0.87, 0.88, 0.99], "900 K": [0.87, 0.87, 0.88, 0.99]}, "conductivity_mass_in_electron_masses": {"300 K": [1.7, 1.7, 1.8, 2.1], "600 K": [1.8, 1.8, 1.8, 2.1], "900 K": [1.8, 1.8, 1.8, 2.1]}, "seebeck_mass_in_electron_masses": {"300 K": [null, null, null, null], "600 K": [null, null, null, null], "900 K": [null, null, null, null]}, "overlap_of_these_bands_eV": 2.01}, "structure": {"cell": {"a": 3.574, "c": 48.754}, "sites": [["Pt", "6c", 0, 0, 0.0514], ["Pt", "6c", 0, 0, 0.149], ["S", "6c", 0, 0, 0.2569], ["S", "6c", 0, 0, 0.3599], ["S", "6c", 0, 0, 0.4611]], "relaxed_in": "r²SCAN+rVV10", "starting_structure": "a guess, made by putting other elements into another crystal's structure, and relaxing or resizing it with learned potentials"}, "ground_state": {"method": "r²SCAN+rVV10", "program": "dft", "energy_above_hull_meV_per_atom": 77, "magnetic_order": "none"}, "notes_on_the_results": {"notes": ["The bands are r²SCAN's, corrected by a fit to HSE06's own levels at 51 k-points. Near the edges the fit misses a point that is left out of it by about 12 meV, on average.", "The bands have an overlap of 2.01 eV, against an overlap of 1.54 eV in r²SCAN with spin–orbit coupling. A narrow gap or an overlap can change much with the method, and these results with it. HSE06 was made self-consistent on a thin k-mesh, which can widen a narrow gap by about 0.05 eV.", "The sums count the calculated bands' states within 1.2 eV of the band edges, with BoltzTraP2's limit on the Fermi function's argument (fd._FD_XMAX) set to 60. For the second set, our script finds the mean squared velocity at each energy in bins of 0.005 meV, on up to eight randomly shifted k-meshes.", "BoltzTraP2 interpolated the bands from 2,394 k-points that symmetry leaves distinct, and misses further points in and around the overlap by about 6 meV. The crystal's lattice planes lie up to 16.3 Å apart, so each k-point near a band edge was put on a line of 16 across the zone, at right angles to those planes. As a check, the sums were repeated with lines of half as many, and with a Fourier series that is smoother from one line to the next, and on a coarser mesh of the interpolated bands, each time with other random shifts. That changes the given tables of Seebeck coefficients and conductivities by 4% or less, with a coefficient's size taken as at least 86 μV/K and at most 500. Any that it changes by over 5%, or doesn't give, is null, as is an axis's coefficient wherever its conductivity is. So is any mass or power factor that rests on one, or itself changes by over 10%, or whose best doping isn't settled.", "If the real crystal has a gap, even HSE06 may leave it too narrow or closed, since the structure was relaxed without one, which can move the bonds that set it.", "The undoped crystal's own electrons and holes change the coefficient by 10 μV/K or more up to 10²¹ per cm³ at 300 K, up to 10²¹ at 600 K and up to 10²¹ at 900 K, and the second set's often at heavier doping and lower temperature too. Those values, of which some even have their sign reversed, hang on the overlap, and on giving electrons and holes the same relaxation time.", "The undoped values hang on the overlap, and the coefficient above all on the assumption that electrons and holes have the same relaxation time.", "The values without an axis are for grains of all orientations side by side. It can conduct under 5% as well along c as it does at best, so the coefficient there is of little use, and a few carriers of the other sign can set it.", "No doping that was calculated gives the coefficient the carriers' own sign, so they have no power factor.", "The remaining notes are on the crystal's structure and ground state.", "The crystal's relaxation began in space group C2/m with 10 atoms in the primitive cell, and ended within 0.03 Å of the higher symmetry of space group R-3m."]}, "run_times": {"this_property": ["r²SCAN single point (10 atoms, 64 k-points): 7 s on 4 vCPUs (AMD EPYC).", "r²SCAN single point (10 atoms, 576 k-points): 10 s on 16 vCPUs (AMD EPYC).", "r²SCAN single point with band energies (10 atoms, 288 k-points, bands at 327 k-points): 15 s on 16 vCPUs (AMD EPYC).", "r²SCAN+SOC single point with band energies, 12 runs (10 atoms, 384 k-points): from 22 s (bands at 16 k-points) to 47 s (bands at 98 k-points) on 16 vCPUs, summing to 6.3 min.", "Gaussian-process model of a hybrid's correction to the bands, 4 runs: 1 to 2 s each on 4 vCPUs (AMD EPYC), summing to 5 s.", "HSE06+SOC single point with band energies, 3 runs (10 atoms, 25 k-points, light settings): from 77 s to 2.0 min (both of those: bands at 12 k-points) on 16 vCPUs (AMD EPYC), summing to 5.2 min.", "r²SCAN+SOC single point with band energies, 14 runs (10 atoms, 384 k-points, bands at 128 k-points): 32 s to 3.8 min each on 16 vCPUs (Intel Xeon), summing to 19 min.", "BoltzTraP2, band interpolation and Boltzmann transport, 3 runs (10 atoms, 16 bands, 2,394 irreducible k-points): 2.2 to 4.2 min each on 16 vCPUs (AMD EPYC), summing to 10 min.", "BoltzTraP2, band interpolation and Boltzmann transport (10 atoms, 16 bands, 1,266 irreducible k-points): 1.7 min on 4 vCPUs (AMD EPYC).", "Together these used 11 vCPU-hours."]}}